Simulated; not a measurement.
{"property": "adsorption energy", "adsorbate": "AsH2(tBu)", "adsorbate_name": "(tert-butyl)arsine", "adsorbate_formula": "C4H11As", "surface": "bare Cu(111)", "series": ["Adsorption of compounds of As on bare Cu(111), changing the ligands", "Adsorption of AsH2(tBu) on the metals, nitrides and oxides that meet in selective deposition, changing the surface"], "definition": "The energy of the slab with one adsorbate, less those of the relaxed clean slab and the free adsorbate, so that a negative one means binding. It has no zero-point, thermal or spin–orbit term.", "method": "Plane-wave PAW DFT, with a dipole correction and Gaussian smearing of 0.2 eV, extrapolated to none. r²SCAN+rVV10 relaxed the slabs at a cutoff of 570 eV with a shifted 2×2 mesh, and their energies are single points with a shifted 4×4 mesh. rev-vdW-DF2 and vdW-DF2 each relaxed the lowest structure and its references again, with no search of its own (so a looser form may be lower in it) and with the slab scaled to its own lattice, at 510 eV (570 for vdW-DF2). The free adsorbate is in a box, at Γ with 0.01 eV of smearing, relaxed from a conformer that the learned potential OrbMol chose. The DFT code's cutoffs are the middle of a smooth edge, and its single points have its search for lower electronic states. The slab's runs have no spin.", "slab": "The slab was cut from the bulk crystal, with 4 atomic layers. The lowest 2 are held at the bulk's places. Its cell has 64 Cu, and one adsorbate on one side, which is 1.14 per nm².", "search": "The learned potential PET-MAD with D3 and another learned potential proposed poses from 240 starts and 48 further moves. DFT took a few steps in 10 trials, and went on to relax 5. The search was for the whole molecule, and didn't look for its reactions, whose products may lie much lower. Starts were put in contact, so a barrier may lie between the gas and a structure here.", "known_errors": "Against 16 measured energies of NH₃ and small organic molecules on Cu, Ag, Au and Pt, r²SCAN+rVV10 failed our check. It missed them by 0.22 eV on average (31% of their mean), always binding too strongly, and changes between like cases by 0.22 eV (42%). The other methods' errors in the energies were 11% in rev-vdW-DF2, 34% in vdW-DF2 and 55% in RPBE (4 cases). None of those adsorbates had As. Against the RPA on its own structures, on Cu, Ru, Mo and TiN, r²SCAN+rVV10 bound molecules more strongly by 0.42 eV on average (44%, in 38 cases), and atoms and radicals by 0.45 eV (12%, in 17). rev-vdW-DF2 did so by 21% and 13%. In 70 random cases, two searches that were at least as thorough as this one differed by over 0.05 eV in five (by up to 1.2 eV, or about 50%), and in a sixth only one of them found a minimum with the molecule whole. So a lower structure is missed in a few per cent or more. In 25 cases, 1.3 to 2 times the area moved the energy by 0.02 eV on average (1%), and 0.19 at most. On ten metallic faces two more held layers moved CO's and O's energies by 0.06 eV on average (2%), and by 0.13 at most.", "adsorption_energy_eV": {"r²SCAN+rVV10": -1.24, "rev-vdW-DF2": -0.99, "vdW-DF2": -0.59}, "agreement": "The 3 functionals agree on the sign. They span 0.65 eV, or 52% of r²SCAN+rVV10's value.", "log10_of_the_desorption_rate_per_s": {"about": "Only an estimate, which takes the binding energy for the barrier. Its prefactor of 1e16 per second is assumed, and could be off by two or three powers of ten. Each 0.1 eV of error in the energy is about another, and r²SCAN+rVV10 mostly binds too strongly, so the true rate is probably higher, and may lie outside the range. A reaction may come first.", "150 °C": {"r²SCAN+rVV10": 1, "range_over_the_functionals": [1, 9]}, "300 °C": {"r²SCAN+rVV10": 5, "range_over_the_functionals": [5, 11]}}, "in_r²SCAN+rVV10": {"geometry": {"about": "A bond here is a distance within 0.4 Å of the sum of two covalent radii, or 0.3 Å with H.", "binding": "Its As is bonded to 1 Cu of the surface.", "bonds_to_the_surface": {"adsorbate As (which had bonds to 1 C and 2 H) to surface Cu": {"ang": [2.35], "bond_index_ICOBI": [0.28]}}, "height_of_its_lowest_As_over_the_outermost_Cu_ang": 2.41, "angles_free_and_adsorbed_deg": {"at its bonded As": [[91.6, 95.2, 95.2], [96.2, 98.7, 98.7]]}, "largest_move_in_the_slab_but_for_H_ang": {"Cu": 0.09}, "shortest_distance_to_its_periodic_images_ang": 5.54}, "parts_of_the_energy_eV": {"straining_the_slab": 0.03, "straining_the_adsorbate": 0.06, "between_its_periodic_images_without_the_slab": 0.0, "joining_the_two_in_those_shapes": -1.33}, "rVV10's_term_within_the_whole_eV": -0.47, "bader_charges_e": {"net_on_the_adsorbate's_atoms": 0.16, "at_its_closest_bonds_before_and_after": {"adsorbate As (which had bonds to 1 C and 2 H)": [0.73, 0.77], "surface Cu": [-0.03, 0.01]}}, "dipole_of_the_free_adsorbate_debye": 1.16, "work_function_clean_and_covered_eV": [4.93, 3.63], "d_band_centre_of_the_clean_site_from_the_fermi_level_eV": {"Cu": -2.6}, "structure": {"about": "In Å, from the slab's nearest atom, with z along the outward normal.", "cell_ang": [[10.07, 0.0, 0.0], [-5.035, 8.721, 0.0], [0.0, 0.0, 27.0]], "adsorbate": ["As 0.27 0.19 2.32", "H 0.32 1.58 2.91", "H 1.58 -0.30 2.92", "C -2.38 -0.08 3.39", "C -0.99 -0.66 3.64", "C -0.98 -2.16 3.40", "C -0.50 -0.32 5.04", "H -2.40 1.01 3.52", "H -3.09 -0.52 4.10", "H -2.74 -0.31 2.38", "H 0.02 -2.59 3.53", "H -1.65 -2.65 4.11", "H -1.32 -2.41 2.39", "H -0.49 0.76 5.22", "H -1.17 -0.77 5.78", "H 0.51 -0.71 5.22"], "nearest_atoms_of_the_slab": ["Cu 0.00 0.00 0.00", "Cu -1.27 -2.19 -0.10", "Cu -2.54 0.00 -0.10", "Cu 2.54 0.00 -0.10", "Cu 1.27 2.20 -0.10", "Cu -3.78 -2.18 -0.08", "Cu -2.52 -4.36 -0.08", "Cu -5.04 0.00 -0.08", "Cu 0.00 -4.36 -0.09", "Cu -1.27 2.20 -0.10", "Cu 1.27 -2.20 -0.10", "Cu -3.78 2.18 -0.09"]}}, "as_the_other_functionals_relaxed_it": {"rev-vdW-DF2": {"lattice_longer_by_percent": 1.3, "bond_from_its_As_to_Cu_ang": 2.39}, "vdW-DF2": {"lattice_longer_by_percent": 5.4, "bond_from_its_As_to_Cu_ang": 2.57}}, "orbital_levels_from_the_vacuum_eV": {"about": "An empty level within 1.2 eV of the vacuum is left out.", "r²SCAN+rVV10": {"free_adsorbate": {"highest_filled": -6.17}}}, "runs_below": "They are those on the slab with its adsorbate, and any that ran out of memory. The references' had like inputs, and are left out with their warnings. The first steps were stopped after six on purpose, which the DFT code can call a failure.", "run_times": ["relaxations with a learned potential, and not DFT (80 atoms): 32 s on one shared H100.", "search for poses with the learned potential PET-MAD-S 1.6.0 and D3 (80 atoms): 1,285 s on 16 vCPUs (AMD EPYC).", "r²SCAN+rVV10 first steps from several poses in the DFT code, 3 runs (80 atoms): 992 to 1,382 s each on 8 vCPUs (AMD EPYC, Intel Xeon).", "r²SCAN+rVV10 relaxation, 4 runs (80 atoms): 734 to 1,147 s each on 8 vCPUs (AMD EPYC, Intel Xeon).", "r²SCAN+rVV10 single point (80 atoms): 710 s on 16 vCPUs (AMD EPYC).", "rev-vdW-DF2 relaxation (80 atoms): 378 s on 8 vCPUs (AMD EPYC).", "rev-vdW-DF2 single point (80 atoms): 63 s on 16 vCPUs (AMD EPYC).", "vdW-DF2 relaxation (80 atoms): 404 s on 8 vCPUs (AMD EPYC).", "vdW-DF2 single point (80 atoms): 120 s on 16 vCPUs (AMD EPYC)."]}